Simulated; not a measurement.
{"formula": "Nb5Ge3", "space_group": "P6_3/mcm", "property": "electric field gradients and quadrupole couplings", "method": {"name": "r²SCAN", "program": "dft", "known_error": "In our tests on 74 crystals, 83 quadrupole couplings of various elements lay typically 10% from the measured ones, and within 25% four times in five, though small ones can be far off."}, "notes": ["The gradients are for atoms at rest. Vzz is the tensor's principal value of largest size. A coupling is the size of eQVzz/h, for the isotope's tabulated quadrupole moment Q (Stone, IAEA, INDC(NDS)-0833, 2021). A site's number counts its element's sites in the structure's order.", "The remaining notes are on the crystal's structure and ground state.", "A real form can lie above another if it is made at high pressure or temperature. DFT can also misrank two forms, as r²SCAN puts rutile above anatase, and hcp Co above bcc."], "caution": "Some of these results are doubtful; see the notes after them.", "values": {"sites": {"Nb1": {"Vzz_1e21_V_per_m2": -5.15, "asymmetry": 0.0, "Vzz_axis": "along c (towards a neighbouring Nb)", "isotope": "93Nb", "quadrupole_coupling_size_MHz": 39.8, "highest_NQR_line_MHz": 6.64}, "Nb2": {"Vzz_1e21_V_per_m2": -2.91, "asymmetry": 0.09, "Vzz_axis": "at right angles to c (towards a neighbouring Ge)", "isotope": "93Nb", "quadrupole_coupling_size_MHz": 22.5, "highest_NQR_line_MHz": 3.75}, "Ge": {"Vzz_1e21_V_per_m2": 8.42, "asymmetry": 0.79, "isotope": "73Ge", "quadrupole_coupling_size_MHz": 39.9, "highest_NQR_line_MHz": 6.3}}}, "structure": {"cell": {"a": 7.673, "c": 5.309}, "sites": [["Nb", "4d", "1/3", "2/3", 0], ["Nb", "6g", 0.2498, 0, 0.25], ["Ge", "6g", 0.6088, 0, 0.25]], "relaxed_in": "r²SCAN", "starting_structure": "a calculated one from the Materials Project"}, "ground_state": {"method": "r²SCAN", "program": "dft", "energy_above_hull_meV_per_atom": 78, "magnetic_order": "none"}, "notes_on_the_results": {"notes": ["By Löwdin's projections, Nb1's d orbitals hold 4.42 electrons, and dxy + dx²−y² − (dxz + dyz)/2 − dz² is −0.16, with z along the axis of Vzz; Nb2's d orbitals hold 4.30 electrons, and dxy + dx²−y² − (dxz + dyz)/2 − dz² is −0.05, with z along the axis of Vzz. These counts move charge from anions to cations, so they compare only between sites with like neighbours, and to about 0.03 electron. A positive imbalance makes Vzz more positive, but uneven p orbitals, which aren't counted, often outweigh it.", "At Ge, a coarser mesh of k-points may change the gradient by up to a quarter, or by 0.04 × 10²¹ V/m² where it is small.", "The remaining notes are on the crystal's structure and ground state.", "The crystal lies 78 meV per atom above another structure of this formula, one from Alexandria in space group I4/mcm."]}, "run_times": {"this_property": ["r²SCAN single point with electric field gradients (16 atoms, 972 k-points): 20 s on 16 vCPUs (Intel Xeon).", "r²SCAN single point with electric field gradients (16 atoms, 490 k-points): 28 s on 4 vCPUs (Intel Xeon).", "r²SCAN single point (16 atoms, 490 k-points): 58 s on 4 vCPUs (Intel Xeon).", "Together these used 11 vCPU-minutes."]}}